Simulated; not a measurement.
{"formula": "Sc6SnTe5", "space_group": "C2/m", "property": "optical response and colour of a metal", "method": {"name": "r²SCAN+rVV10", "program": "dft", "known_error": "In our tests on 21 metals, its reflectance near 633 nm missed the measured one by 4 percentage points in the median, but by 19 to 28 in copper, TiN and AuAl₂, and in an earlier test by 38 in VN."}, "notes": ["The spectrum is that of independent particles, without local fields or spin–orbit coupling. The free electrons' damping isn't calculated, but taken as 0.1 eV. The transitions between bands are smeared by 0.1 eV, and their lifetimes, which would smooth peaks and dips, are left out.", "A reflectance is a flat surface's at normal incidence, and the colour is that of its mirror reflection in daylight. They and ε are means over polarisations. The film is free-standing and has that mean ε, and the sunlight is AM1.5G. The sphere is far smaller than the wavelength, and a value for a range is a mean over photon energy. The dip is the lowest clear local minimum from 390 to 750 nm, and its place is only rough.", "The lowest plasmon is taken as the first energy at which ε₁ rises through zero with an ε₂ under 2, or under 5 if that zero is sharp. The strongest peak of energy loss can lie far higher. Over 8 eV ε₁ often grazes zero, so the plasmon can be many eV wide, and another zero could have counted. Its energy hasn't been tested against measurement."], "values": {"unscreened_plasma_energy_of_free_electrons_eV": 3.85, "least_unscreened_plasma_energy_over_polarisations_eV": 3.56, "polarisation_of_plasmon_and_onset": "in the direction in which the crystal conducts best", "lowest_plasmon_eV": 16.42, "interband_onset_eV": null, "reflectance_percent": {"450 nm": 31, "550 nm": 34, "633 nm": 34, "650 nm": 33}, "permittivity_at_633_nm": {"ε1": 5.3, "ε2": 8.9}, "dip_in_reflectance": {"wavelength_nm": 400, "reflectance_percent": 26}, "interband_ε2": {"0.5 eV": 13, "0.75 eV": 4.5, "1 eV": 3.3, "1.25 eV": 4.5, "1.5 eV": 6.2, "2 eV": 9.0, "3 eV": 6.1, "5 eV": 8.6}, "colour_CIELAB": {"L*": 65, "a*": -1, "b*": 5, "C*": 5}, "sunlight_absorbed_by_an_opaque_piece_percent": 58, "daylight_through_a_10_nm_film_percent": 44, "width_of_hyperbolic_range_eV": 0.0, "absorption_of_a_small_sphere_in_water_um2_per_um3": {"400 to 700 nm": 17, "700 to 1350 nm": 14}, "mean_interband_ε2_from_800_to_2500_nm": 5.2}, "structure": {"cell": {"a": 7.178, "b": 12.454, "c": 7.187, "beta": 109.41}, "sites": [["Sc", "4i", 0.2394, 0, 0.755], ["Sc", "8j", 0.2411, 0.1614, 0.2419], ["Sn", "2a", 0, 0, 0], ["Te", "2d", 0, 0.5, 0.5], ["Te", "4g", 0, 0.3344, 0], ["Te", "4h", 0, 0.1705, 0.5]], "relaxed_in": "r²SCAN+rVV10", "starting_structure": "a calculated one from the Alexandria database"}, "ground_state": {"method": "r²SCAN+rVV10", "program": "dft", "energy_above_hull_meV_per_atom": 52, "magnetic_order": "none"}, "notes_on_the_results": {"notes": ["The free electrons' plasma energy is 3.85 eV (4.0 along b, 4.0 at 54° from c and 3.6 at 34° from a). The plasmon is given for light polarised in the direction in which the crystal conducts best. That polarisation's ε₁ first rises through zero at 1.26 eV, but with an ε₂ of 5.4 that is too damped to count as a plasmon. The lowest zero that is sharp, or has little loss, is the plasmon at 16.42 eV.", "Up to 8 eV, the mean ε₂ of the transitions between bands has local peaks of 9.0 at 2.1 eV, 9.6 at 4.1 eV and 8.4 at 6.8 eV. For light polarised in the direction in which the crystal conducts best, the ε₂ of the transitions between bands is already over 1 at 0.3 eV, the lowest energy that is looked at, so no onset is given. A clear window, in which it stays under 1 just above the plasmon, is looked for only where the plasmon lies under 5 eV.", "Between 0.5 and 5 eV, a small sphere of it in water absorbs with its most prominent peak at 1.14 eV, where its cross-section for each volume is 25 μm² per μm³ and ε is −3.6 + 4.6i for the polarisation that absorbs most. By 5 eV that cross-section has risen further, to 48. The sphere's plasmon needs ε₁ near −3.5 and a small ε₂."]}, "run_times": {"this_property": ["r²SCAN+rVV10 single point with independent-particle optics (12 atoms, 6×6×6 k-mesh, 196 bands, k·p interpolation between the k-points): 79 s on 16 vCPUs (Intel Xeon)."]}}